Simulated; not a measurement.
{"formula": "Zr4Co3Ni", "space_group": "Pmm2", "property": "Bader charges", "method": {"name": "r²SCAN, with Bader's analysis of the density", "program": "our DFT code", "known_error": "In our tests on over 100 crystals, our DFT code's and VASP's mean charges of an element differed by 0.01 e in the median, and by about 0.3 e at most, in perchlorates, where our DFT code's match a calculation with all the electrons."}, "notes": ["Sites are numbered by element in the order of the structure's list, and are given only where an element's atoms differ by 0.05 e or more.", "A Bader charge is not an oxidation state: in a salt it's usually smaller, and in an alloy it also counts how the atoms share the space.", "Our own script averages the atoms' charges, and gives any maximum of the density on a bond between two like atoms of a non-metal or metalloid to those atoms.", "Electrons between the atoms, as in an electride, count as an atom's unless the density has a maximum there.", "The remaining notes are on the crystal's structure and ground state.", "r²SCAN puts the magnetic metals Cr, Fe and Co too low in energy beside many of their compounds, so one that has been made can seem unstable, most of all where that element is among its competing phases.", "r²SCAN can give a metal moments that are too large, or that the real one lacks, and can choose the wrong order."], "caution": "The crystal's structure or ground state is in some doubt; see the notes after the results.", "structure": {"cell": {"a": 3.234, "b": 4.196, "c": 9.657}, "sites": [["Zr", "1a", 0, 0, 0], ["Zr", "1b", 0, 0.5, 0.2822], ["Zr", "1c", 0.5, 0, 0.5008], ["Zr", "1d", 0.5, 0.5, 0.776], ["Co", "1a", 0, 0, 0.7284], ["Co", "1b", 0, 0.5, 0.5534], ["Co", "1c", 0.5, 0, 0.2222], ["Ni", "1d", 0.5, 0.5, 0.0578]], "relaxed_in": "r²SCAN", "starting_structure": "a calculated one from the Alexandria database"}, "values": {"mean_charges_e": {"Zr": 1.37, "Co": -1.38, "Ni": -1.35}, "charges_of_unlike_sites_e": {"Co1": -1.4, "Co2": -1.4, "Co3": -1.35}, "mean_basin_volumes_Å3": {"Zr": 14.6, "Co": 18.2, "Ni": 18.0}}, "ground_state": {"method": "r²SCAN", "program": "our DFT code", "energy_above_hull_meV_per_atom": 78, "magnetic_order": "ferrimagnetic", "kind_of_order_is_decided_in_this_method": false}, "notes_on_the_results": {"notes": ["The remaining notes are on the crystal's structure and ground state.", "The magnetic order is undecided, since the lowest states are too close to rank with confidence."]}, "run_times": {"this_property": ["Our DFT code, r²SCAN single point with Bader charges (8 atoms, 672 k-points, spin-polarised): 60 s on 16 vCPUs (AMD EPYC)."]}}